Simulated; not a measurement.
{"formula": "CuV6O15", "space_group": "P-1", "property": "electric field gradients and quadrupole couplings", "method": {"name": "r²SCAN+U (U = 1 eV on V)", "program": "dft", "known_error": "In our tests on 74 crystals, none a known magnet or with a U, 83 quadrupole couplings lay typically 10% from the measured ones, but small ones can be far off, and in four salts with nearly degenerate d orbitals Fe's Mössbauer splittings were mostly 1.6 to 3 times too large."}, "notes": ["The gradients are for atoms at rest. Vzz is the tensor's principal value of largest size. A coupling is the size of eQVzz/h, for the isotope's tabulated quadrupole moment Q (Stone, IAEA, INDC(NDS)-0833, 2021). A site's number counts its element's sites in the structure's order.", "The remaining notes are on the crystal's structure and ground state.", "r²SCAN binds monovalent Cu in oxides too weakly against divalent Cu and the metal, by about 0.1 eV for each Cu atom in our test against measurement. So it makes Cu₂O unstable against CuO and Cu, though the real one is stable.", "r²SCAN+U can choose the wrong magnetic order, or give one to a crystal that really has none."], "caution": "Some of these results are doubtful; see the notes after them.", "values": {"sites": {"Cu": {"Vzz_1e21_V_per_m2": 2.52, "asymmetry": 0.48, "isotope": "63Cu", "quadrupole_coupling_size_MHz": 13.4, "highest_NQR_line_MHz": 6.97}, "V1": {"Vzz_1e21_V_per_m2": 5.59, "asymmetry": 0.54, "isotope": "51V", "quadrupole_coupling_size_MHz": 7.03, "highest_NQR_line_MHz": 1.46}, "V2": {"Vzz_1e21_V_per_m2": 2.41, "asymmetry": 0.76, "isotope": "51V", "quadrupole_coupling_size_MHz": 3.03, "highest_NQR_line_MHz": 0.609}, "V3": {"Vzz_1e21_V_per_m2": 5.7, "asymmetry": 0.41, "isotope": "51V", "quadrupole_coupling_size_MHz": 7.17, "highest_NQR_line_MHz": 1.51}, "V4": {"Vzz_1e21_V_per_m2": -3.28, "asymmetry": 0.25, "isotope": "51V", "quadrupole_coupling_size_MHz": 4.12, "highest_NQR_line_MHz": 0.877}, "V5": {"Vzz_1e21_V_per_m2": -3.77, "asymmetry": 0.43, "isotope": "51V", "quadrupole_coupling_size_MHz": 4.74, "highest_NQR_line_MHz": 0.996}, "V6": {"Vzz_1e21_V_per_m2": 5.08, "asymmetry": 0.6, "isotope": "51V", "quadrupole_coupling_size_MHz": 6.39, "highest_NQR_line_MHz": 1.32}, "O1": {"Vzz_1e21_V_per_m2": -4.52, "asymmetry": 0.93, "isotope": "17O", "quadrupole_coupling_size_MHz": 2.8, "highest_NQR_line_MHz": 0.749}, "O2": {"Vzz_1e21_V_per_m2": 3.99, "asymmetry": 0.68, "isotope": "17O", "quadrupole_coupling_size_MHz": 2.47, "highest_NQR_line_MHz": 0.689}, "O3": {"Vzz_1e21_V_per_m2": -2.12, "asymmetry": 0.18, "isotope": "17O", "quadrupole_coupling_size_MHz": 1.31, "highest_NQR_line_MHz": 0.391}, "O4": {"Vzz_1e21_V_per_m2": -4.5, "asymmetry": 0.62, "isotope": "17O", "quadrupole_coupling_size_MHz": 2.78, "highest_NQR_line_MHz": 0.784}, "O5": {"Vzz_1e21_V_per_m2": -5.07, "asymmetry": 0.73, "isotope": "17O", "quadrupole_coupling_size_MHz": 3.14, "highest_NQR_line_MHz": 0.868}, "O6": {"Vzz_1e21_V_per_m2": 2.1, "asymmetry": 0.26, "isotope": "17O", "quadrupole_coupling_size_MHz": 1.3, "highest_NQR_line_MHz": 0.384}, "O7": {"Vzz_1e21_V_per_m2": -4.75, "asymmetry": 0.84, "isotope": "17O", "quadrupole_coupling_size_MHz": 2.94, "highest_NQR_line_MHz": 0.798}, "O8": {"Vzz_1e21_V_per_m2": 2.37, "asymmetry": 0.31, "isotope": "17O", "quadrupole_coupling_size_MHz": 1.47, "highest_NQR_line_MHz": 0.433}, "O9": {"Vzz_1e21_V_per_m2": 2.95, "asymmetry": 0.76, "isotope": "17O", "quadrupole_coupling_size_MHz": 1.83, "highest_NQR_line_MHz": 0.503}, "O10": {"Vzz_1e21_V_per_m2": 1.79, "asymmetry": 0.35, "isotope": "17O", "quadrupole_coupling_size_MHz": 1.11, "highest_NQR_line_MHz": 0.324}, "O11": {"Vzz_1e21_V_per_m2": -2.32, "asymmetry": 0.92, "isotope": "17O", "quadrupole_coupling_size_MHz": 1.43, "highest_NQR_line_MHz": 0.385}, "O12": {"Vzz_1e21_V_per_m2": -4.69, "asymmetry": 0.94, "isotope": "17O", "quadrupole_coupling_size_MHz": 2.9, "highest_NQR_line_MHz": 0.775}, "O13": {"Vzz_1e21_V_per_m2": -1.39, "asymmetry": 0.65, "isotope": "17O", "quadrupole_coupling_size_MHz": 0.861, "highest_NQR_line_MHz": 0.241}, "O14": {"Vzz_1e21_V_per_m2": -4.53, "asymmetry": 0.91, "isotope": "17O", "quadrupole_coupling_size_MHz": 2.8, "highest_NQR_line_MHz": 0.752}, "O15": {"Vzz_1e21_V_per_m2": 3.34, "asymmetry": 0.78, "isotope": "17O", "quadrupole_coupling_size_MHz": 2.07, "highest_NQR_line_MHz": 0.568}, "O16": {"Vzz_1e21_V_per_m2": 2.94, "asymmetry": 0.67, "isotope": "17O", "quadrupole_coupling_size_MHz": 1.82, "highest_NQR_line_MHz": 0.508}}}, "structure": {"cell": {"a": 7.234, "b": 7.707, "c": 10.044, "alpha": 74.52, "beta": 90.55, "gamma": 76.72}, "sites": [["Cu", "2i", 0.3081, 0.0317, 0.6315], ["V", "2i", 0.056, 0.777, 0.1223], ["V", "2i", 0.1446, 0.4322, 0.4052], ["V", "2i", 0.1688, 0.326, 0.0957], ["V", "2i", 0.3324, 0.6649, 0.9126], ["V", "2i", 0.3603, 0.5867, 0.5923], ["V", "2i", 0.4406, 0.223, 0.8765], ["O", "1a", 0, 0, 0], ["O", "1d", 0.5, 0, 0], ["O", "2i", 0.0367, 0.8053, 0.2736], ["O", "2i", 0.0845, 0.6329, 0.95], ["O", "2i", 0.1183, 0.532, 0.5669], ["O", "2i", 0.1292, 0.4814, 0.2221], ["O", "2i", 0.1842, 0.2616, 0.917], ["O", "2i", 0.2196, 0.2096, 0.4623], ["O", "2i", 0.2289, 0.1307, 0.2045], ["O", "2i", 0.2925, 0.8666, 0.7995], ["O", "2i", 0.3279, 0.8086, 0.549], ["O", "2i", 0.318, 0.7357, 0.0901], ["O", "2i", 0.3684, 0.5205, 0.7735], ["O", "2i", 0.3752, 0.5018, 0.4214], ["O", "2i", 0.3981, 0.3826, 0.0408], ["O", "2i", 0.4277, 0.1863, 0.7246]], "relaxed_in": "r²SCAN+U (U = 1 eV on V)", "starting_structure": "a calculated one from the Materials Project"}, "ground_state": {"method": "r²SCAN+U", "program": "dft", "energy_above_hull_meV_per_atom": 18, "magnetic_order": "ferrimagnetic", "kind_of_order_is_decided_in_this_method": false}, "notes_on_the_results": {"notes": ["At Cu, a coarser mesh of k-points changes the gradient by 14%.", "By Löwdin's projections, Cu's d orbitals hold 9.42 electrons, and dxy + dx²−y² − (dxz + dyz)/2 − dz² is +0.09, with z along the axis of Vzz. These counts move charge from anions to cations, so they compare only between sites with like neighbours, and to about 0.03 electron. A positive imbalance makes Vzz more positive, but uneven p orbitals, which aren't counted, often outweigh it.", "At V1, V2, V3, V4, V5, V6, O1, O2, O3, O4, O5, O6, O7, O8, O9, O10, O11, O12, O13, O14, O15 and O16, a coarser mesh of k-points may change the gradient by up to a quarter, or by 0.04 × 10²¹ V/m² where it is small.", "The gradients are those of the magnetic state, whose order, uneven filling of the orbitals or slight distortion can give a site a gradient or an asymmetry that the structure's symmetry forbids. Where it makes a site's atoms differ, the largest is given. Vzz runs from −2.39 to +2.52 at Cu, from +5.38 to +5.59 at V1, from −2.21 to +2.41 at V2, from −3.28 to −3.11 at V4, from −3.77 to −3.33 at V5, from +4.89 to +5.08 at V6, from −2.12 to −1.84 at O3, from −4.50 to −4.24 at O4, from +1.99 to +2.10 at O6, from −4.75 to +3.66 at O7, from +2.30 to +2.37 at O8, from +1.41 to +1.79 at O10, from −2.32 to −2.11 at O11, from −4.69 to +3.88 at O12, from −1.39 to +1.00 at O13 and from −3.28 to +3.34 at O15. An NQR line leaves out the hyperfine field of that order, which would split it.", "Where the asymmetry is near 1, Vzz's sign and axis say little.", "The remaining notes are on the crystal's structure and ground state.", "The crystal's relaxation moved far from the starting structure.", "The magnetic order is undecided, since the lowest states are too close to rank with confidence.", "In its magnetic order, a distortion shifts atoms by up to 0.04 Å, which is averaged out in the structure that is given.", "The electrons with a U may settle in several states, and this is the lowest that a search found in this cell.", "The crystal comes out as a metal with its U, which suits insulators: a U favours moments, and an order of charges or orbitals that would open a gap can be missed."]}, "run_times": {"this_property": ["r²SCAN+U single point with electric field gradients (44 atoms, 245 k-points, spin-polarised): 9.1 min on 32 vCPUs (AMD EPYC).", "r²SCAN+U single point with electric field gradients (44 atoms, 120 k-points, spin-polarised): 14 min on 16 vCPUs (AMD EPYC).", "r²SCAN+U single point (44 atoms, 196 k-points, spin-polarised): 6.5 min on 32 vCPUs (AMD EPYC).", "Together these used 12 vCPU-hours."]}}